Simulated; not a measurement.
{"series": "on several surfaces: SiMe₂Cl₂ binds at X–H and loses Cl as HCl", "what_changes": "the surface", "about": "These values are gathered from the members' own records, and the series may have further members that aren't given here. A pair of members is compared in the methods that have both. The methods disagree on it if two put it in opposite orders, each by more than any stated margin, and it's otherwise too close to tell if one is within that margin. Signs are counted likewise. A percentage is null where the mean size is within the margin. Agreement between methods doesn't show that they're right.", "quantities": [{"quantity": "the barrier from the lowest earlier minimum on the surface to the saddle, in eV"}, {"quantity": "the largest rise on the whole way from the reactants to the products, any desorption included, in eV"}, {"quantity": "the saddle's energy from the gas, in eV"}, {"quantity": "the adsorption energy, in eV", "methods_and_checks": [{"for": ["Si(100)-(2×1), with one H on each dimer atom"], "about": "Plane-wave PAW DFT on slabs in VASP 6.6.1, with no zero-point terms. A learned potential proposed the structures, r²SCAN+rVV10 converged them, and any other method is a single point on those. This sort of step hasn't been checked against measurements. Where 17 of our saddles' energies from the gas were set against experiments, mostly for small molecules on silicon and metals, r²SCAN+rVV10 was off by 0.38 eV on average (70% of their mean size), and too low in 16. On the same structures the error was 0.30 eV (55%) in rev-vdW-DF2, 0.28 eV (51%) in RPBE. These checks, and any counts of repeated searches, are from calculations in our DFT code, another code. On our DFT code's structures for 81 cases, VASP's barriers and energies differed from that code's by a mean 0.016 eV in r²SCAN+rVV10 (1.4% of their mean size), by 0.009 eV or less in HSE06-D3(BJ) and RPBE (under 1%), and by 0.031 eV in rev-vdW-DF2 (3%). In the 38 quickest of 64 cases that were repeated whole, r²SCAN+rVV10's values differed by a median 0.013 eV (1%). But three of those searches ended with another path or site, and had values up to fourfold, or 1.5 eV, apart. RPBE has no dispersion term, so can put a state that dispersion binds, as it does a large adsorbed molecule, far too high. The methods' agreement is therefore also counted without it. A value “on a cluster” is a hybrid's on the slab, corrected to the named method on a cluster that is cut from it, and so isn't independent of that hybrid's."}, {"for": ["amorphous SiO₂ with 4.1 OH per nm²", "α-cristobalite SiO₂(101) with 4.9 single silanols per nm²", "β-Si₃N₄(0001) with 6.0 NH₂ and 6.0 NH per nm²"], "about": "Plane-wave PAW DFT on slabs in VASP 6.6.1, with no zero-point terms. A learned potential proposed the structures, r²SCAN+rVV10 converged them, and any other method is a single point on those. This sort of step missed our check against measurements. Against 4 measured apparent activation energies, of silanes with silica's OH and of water with Al–CH₃, with zero-point terms added, r²SCAN+rVV10 was off by 0.27 eV on average (31% of their mean size), and too low in 2. On the same structures the error was 0.26 eV (30%) in HSE06-D3(BJ), 0.28 eV (33%) in rev-vdW-DF2, 0.48 eV (56%) in RPBE. Of 5 differences over 0.3 eV between those cases, r²SCAN+rVV10 had the right sign in 3, and was off by 0.45 eV (55%) on average. One reference was measured in supercritical CO₂, and one is our slope through two measured rates. No barrier of a metal precursor, or on a nitride, was checked. As a rough test of energies, one molecule's ligand exchanges in r²SCAN+rVV10 released this share of a whole cycle's measured heat, which includes the film's condensation: 72% for Al₂O₃. These checks, and any counts of repeated searches, are from calculations in our DFT code, another code. On our DFT code's structures for 81 cases, VASP's barriers and energies differed from that code's by a mean 0.016 eV in r²SCAN+rVV10 (1.4% of their mean size), by 0.009 eV or less in HSE06-D3(BJ) and RPBE (under 1%), and by 0.031 eV in rev-vdW-DF2 (3%). In the 38 quickest of 64 cases that were repeated whole, r²SCAN+rVV10's values differed by a median 0.013 eV (1%). But three of those searches ended with another path or site, and had values up to fourfold, or 1.5 eV, apart. RPBE has no dispersion term, so can put a state that dispersion binds, as it does a large adsorbed molecule, far too high. The methods' agreement is therefore also counted without it. A value “on a cluster” is a hybrid's on the slab, corrected to the named method on a cluster that is cut from it, and so isn't independent of that hybrid's."}, {"for": ["hydroxylated monoclinic HfO₂(-111), with 2.3 terminal OH and 2.3 bridging OH per nm²", "hydroxylated α-Al₂O₃(0001), with 15.3 bridging OH per nm²"], "about": "Plane-wave PAW DFT on slabs in VASP 6.6.1, with no zero-point terms. A learned potential proposed the structures, r²SCAN+rVV10 converged them, and any other method is a single point on those. This sort of step missed our check against measurements. Against 4 measured apparent activation energies, of silanes with silica's OH and of water with Al–CH₃, with zero-point terms added, r²SCAN+rVV10 was off by 0.27 eV on average (31% of their mean size), and too low in 2. On the same structures the error was 0.26 eV (30%) in HSE06-D3(BJ), 0.28 eV (33%) in rev-vdW-DF2, 0.48 eV (56%) in RPBE. Of 5 differences over 0.3 eV between those cases, r²SCAN+rVV10 had the right sign in 3, and was off by 0.45 eV (55%) on average. One reference was measured in supercritical CO₂, and one is our slope through two measured rates. No barrier of a metal precursor, or on a nitride, was checked. As a rough test of energies, one molecule's ligand exchanges in r²SCAN+rVV10 released this share of a whole cycle's measured heat, which includes the film's condensation: 72% for Al₂O₃. These checks, and any counts of repeated searches, are from calculations in our DFT code, another code. On our DFT code's structures for 81 cases, VASP's barriers and energies differed from that code's by a mean 0.016 eV in r²SCAN+rVV10 (1.4% of their mean size), by 0.009 eV or less in HSE06-D3(BJ) and RPBE (under 1%), and by 0.031 eV in rev-vdW-DF2 (3%). In the 38 quickest of 64 cases that were repeated whole, r²SCAN+rVV10's values differed by a median 0.013 eV (1%). But three of those searches ended with another path or site, and had values up to fourfold, or 1.5 eV, apart. RPBE has no dispersion term, so can put a state that dispersion binds, as it does a large adsorbed molecule, far too high. The methods' agreement is therefore also counted without it."}], "members": [{"member": "Si(100)-(2×1), with one H on each dimer atom", "r²SCAN+rVV10": -0.31, "CCSD(T) on a cluster": -0.39, "HSE06-D3(BJ)": -0.43, "rev-vdW-DF2": -0.34, "RPBE": 0.2, "ωB97M-V on a cluster": -0.4}, {"member": "amorphous SiO₂ with 4.1 OH per nm²", "note": "It lies at whichever site of one amorphous patch its own search chose, so a difference from another member can be that of their sites.", "r²SCAN+rVV10": -0.79, "CCSD(T) on a cluster": -0.89, "HSE06-D3(BJ)": -0.94, "rev-vdW-DF2": -0.79, "RPBE": 0.11, "ωB97M-V on a cluster": -0.91}, {"member": "hydroxylated monoclinic HfO₂(-111), with 2.3 terminal OH and 2.3 bridging OH per nm²", "note": "Its own record lists a doubt. Its adsorbed state lies past the path's highest saddle, and isn't the one in which the gas first binds. Its largest rise ends at a product far above its lowest. Its barrier is out of a deeper well, in which a ligand has passed to the surface. In its adsorbed state a bond of the gas is already over 20% longer.", "r²SCAN+rVV10": -1.2, "HSE06-D3(BJ)": -1.33, "rev-vdW-DF2": -0.96, "RPBE": 0.37}, {"member": "hydroxylated α-Al₂O₃(0001), with 15.3 bridging OH per nm²", "note": "Its own record lists a doubt.", "r²SCAN+rVV10": -0.55, "HSE06-D3(BJ)": -0.66, "rev-vdW-DF2": -0.51, "RPBE": 0.15}, {"member": "α-cristobalite SiO₂(101) with 4.9 single silanols per nm²", "r²SCAN+rVV10": -0.54, "CCSD(T) on a cluster": -0.61, "HSE06-D3(BJ)": -0.64, "rev-vdW-DF2": -0.5, "RPBE": 0.14, "ωB97M-V on a cluster": -0.63}, {"member": "β-Si₃N₄(0001) with 6.0 NH₂ and 6.0 NH per nm²", "note": "Its own record lists a doubt.", "r²SCAN+rVV10": -0.46, "CCSD(T) on a cluster": -0.5, "HSE06-D3(BJ)": -0.53, "rev-vdW-DF2": -0.42, "RPBE": 0.18, "ωB97M-V on a cluster": -0.5}], "agreement": {"margin": 0.03, "all methods but CCSD(T) on a cluster and RPBE and ωB97M-V on a cluster": {"on_each_member's_sign": {"agree": 6, "disagree": 0}, "on_each_pair's_order": {"agree": 14, "disagree": 0, "too_close_to_tell": 1}}, "all methods": {"on_each_member's_sign": {"agree": 0, "disagree": 6}, "on_each_pair's_order": {"agree": 6, "disagree": 5, "too_close_to_tell": 4}}, "HSE06-D3(BJ) against r²SCAN+rVV10": {"on_each_member's_sign": {"agree": 6, "disagree": 0}, "on_each_pair's_order": {"agree": 14, "disagree": 0, "too_close_to_tell": 1}, "mean_difference": -0.113, "mean_absolute_difference_as_percent_of_the_mean_size": 17.7, "mean_absolute_difference_in_changes_between_members_as_percent_of_their_mean_size": 9.2}, "rev-vdW-DF2 against r²SCAN+rVV10": {"on_each_member's_sign": {"agree": 6, "disagree": 0}, "on_each_pair's_order": {"agree": 14, "disagree": 0, "too_close_to_tell": 1}, "mean_difference": 0.055, "mean_absolute_difference_as_percent_of_the_mean_size": 10.1, "mean_absolute_difference_in_changes_between_members_as_percent_of_their_mean_size": 27.0}, "RPBE against r²SCAN+rVV10": {"on_each_member's_sign": {"agree": 0, "disagree": 6}, "on_each_pair's_order": {"agree": 6, "disagree": 5, "too_close_to_tell": 4}, "mean_difference": 0.833, "mean_absolute_difference_as_percent_of_the_mean_size": 129.9, "mean_absolute_difference_in_changes_between_members_as_percent_of_their_mean_size": 111.9}, "CCSD(T) on a cluster against r²SCAN+rVV10": {"on_each_member's_sign": {"agree": 4, "disagree": 0}, "on_each_pair's_order": {"agree": 6, "disagree": 0}, "mean_difference": -0.0725, "mean_absolute_difference_as_percent_of_the_mean_size": 13.8, "mean_absolute_difference_in_changes_between_members_as_percent_of_their_mean_size": 12.5}, "ωB97M-V on a cluster against r²SCAN+rVV10": {"on_each_member's_sign": {"agree": 4, "disagree": 0}, "on_each_pair's_order": {"agree": 6, "disagree": 0}, "mean_difference": -0.085, "mean_absolute_difference_as_percent_of_the_mean_size": 16.2, "mean_absolute_difference_in_changes_between_members_as_percent_of_their_mean_size": 15.8}}}, {"quantity": "the reaction energy, in eV", "methods_and_checks": [{"for": ["Si(100)-(2×1), with one H on each dimer atom"], "about": "Plane-wave PAW DFT on slabs in VASP 6.6.1, with no zero-point terms. A learned potential proposed the structures, r²SCAN+rVV10 converged them, and any other method is a single point on those. This sort of step hasn't been checked against measurements. Where 17 of our saddles' energies from the gas were set against experiments, mostly for small molecules on silicon and metals, r²SCAN+rVV10 was off by 0.38 eV on average (70% of their mean size), and too low in 16. On the same structures the error was 0.30 eV (55%) in rev-vdW-DF2, 0.28 eV (51%) in RPBE. These checks, and any counts of repeated searches, are from calculations in our DFT code, another code. On our DFT code's structures for 81 cases, VASP's barriers and energies differed from that code's by a mean 0.016 eV in r²SCAN+rVV10 (1.4% of their mean size), by 0.009 eV or less in HSE06-D3(BJ) and RPBE (under 1%), and by 0.031 eV in rev-vdW-DF2 (3%). In the 38 quickest of 64 cases that were repeated whole, r²SCAN+rVV10's values differed by a median 0.013 eV (1%). But three of those searches ended with another path or site, and had values up to fourfold, or 1.5 eV, apart. RPBE has no dispersion term, so can put a state that dispersion binds, as it does a large adsorbed molecule, far too high. The methods' agreement is therefore also counted without it. A value “on a cluster” is a hybrid's on the slab, corrected to the named method on a cluster that is cut from it, and so isn't independent of that hybrid's."}, {"for": ["amorphous SiO₂ with 4.1 OH per nm²", "α-cristobalite SiO₂(101) with 4.9 single silanols per nm²", "β-Si₃N₄(0001) with 6.0 NH₂ and 6.0 NH per nm²"], "about": "Plane-wave PAW DFT on slabs in VASP 6.6.1, with no zero-point terms. A learned potential proposed the structures, r²SCAN+rVV10 converged them, and any other method is a single point on those. This sort of step missed our check against measurements. Against 4 measured apparent activation energies, of silanes with silica's OH and of water with Al–CH₃, with zero-point terms added, r²SCAN+rVV10 was off by 0.27 eV on average (31% of their mean size), and too low in 2. On the same structures the error was 0.26 eV (30%) in HSE06-D3(BJ), 0.28 eV (33%) in rev-vdW-DF2, 0.48 eV (56%) in RPBE. Of 5 differences over 0.3 eV between those cases, r²SCAN+rVV10 had the right sign in 3, and was off by 0.45 eV (55%) on average. One reference was measured in supercritical CO₂, and one is our slope through two measured rates. No barrier of a metal precursor, or on a nitride, was checked. As a rough test of energies, one molecule's ligand exchanges in r²SCAN+rVV10 released this share of a whole cycle's measured heat, which includes the film's condensation: 72% for Al₂O₃. These checks, and any counts of repeated searches, are from calculations in our DFT code, another code. On our DFT code's structures for 81 cases, VASP's barriers and energies differed from that code's by a mean 0.016 eV in r²SCAN+rVV10 (1.4% of their mean size), by 0.009 eV or less in HSE06-D3(BJ) and RPBE (under 1%), and by 0.031 eV in rev-vdW-DF2 (3%). In the 38 quickest of 64 cases that were repeated whole, r²SCAN+rVV10's values differed by a median 0.013 eV (1%). But three of those searches ended with another path or site, and had values up to fourfold, or 1.5 eV, apart. RPBE has no dispersion term, so can put a state that dispersion binds, as it does a large adsorbed molecule, far too high. The methods' agreement is therefore also counted without it. A value “on a cluster” is a hybrid's on the slab, corrected to the named method on a cluster that is cut from it, and so isn't independent of that hybrid's."}, {"for": ["hydroxylated monoclinic HfO₂(-111), with 2.3 terminal OH and 2.3 bridging OH per nm²", "hydroxylated α-Al₂O₃(0001), with 15.3 bridging OH per nm²"], "about": "Plane-wave PAW DFT on slabs in VASP 6.6.1, with no zero-point terms. A learned potential proposed the structures, r²SCAN+rVV10 converged them, and any other method is a single point on those. This sort of step missed our check against measurements. Against 4 measured apparent activation energies, of silanes with silica's OH and of water with Al–CH₃, with zero-point terms added, r²SCAN+rVV10 was off by 0.27 eV on average (31% of their mean size), and too low in 2. On the same structures the error was 0.26 eV (30%) in HSE06-D3(BJ), 0.28 eV (33%) in rev-vdW-DF2, 0.48 eV (56%) in RPBE. Of 5 differences over 0.3 eV between those cases, r²SCAN+rVV10 had the right sign in 3, and was off by 0.45 eV (55%) on average. One reference was measured in supercritical CO₂, and one is our slope through two measured rates. No barrier of a metal precursor, or on a nitride, was checked. As a rough test of energies, one molecule's ligand exchanges in r²SCAN+rVV10 released this share of a whole cycle's measured heat, which includes the film's condensation: 72% for Al₂O₃. These checks, and any counts of repeated searches, are from calculations in our DFT code, another code. On our DFT code's structures for 81 cases, VASP's barriers and energies differed from that code's by a mean 0.016 eV in r²SCAN+rVV10 (1.4% of their mean size), by 0.009 eV or less in HSE06-D3(BJ) and RPBE (under 1%), and by 0.031 eV in rev-vdW-DF2 (3%). In the 38 quickest of 64 cases that were repeated whole, r²SCAN+rVV10's values differed by a median 0.013 eV (1%). But three of those searches ended with another path or site, and had values up to fourfold, or 1.5 eV, apart. RPBE has no dispersion term, so can put a state that dispersion binds, as it does a large adsorbed molecule, far too high. The methods' agreement is therefore also counted without it."}], "members": [{"member": "Si(100)-(2×1), with one H on each dimer atom", "r²SCAN+rVV10": 0.71, "CCSD(T) on a cluster": 0.58, "HSE06-D3(BJ)": 0.46, "rev-vdW-DF2": 0.58, "RPBE": 1.09, "ωB97M-V on a cluster": 0.64}, {"member": "amorphous SiO₂ with 4.1 OH per nm²", "note": "It lies at whichever site of one amorphous patch its own search chose, so a difference from another member can be that of their sites.", "r²SCAN+rVV10": -0.6, "HSE06-D3(BJ)": -0.67, "rev-vdW-DF2": -0.57, "RPBE": -0.03}, {"member": "hydroxylated monoclinic HfO₂(-111), with 2.3 terminal OH and 2.3 bridging OH per nm²", "note": "Its own record lists a doubt. Its largest rise ends at a product far above its lowest. Its barrier is out of a deeper well, in which a ligand has passed to the surface. In its adsorbed state a bond of the gas is already over 20% longer.", "r²SCAN+rVV10": -0.86, "HSE06-D3(BJ)": -0.97, "rev-vdW-DF2": -0.71, "RPBE": 0.14}, {"member": "hydroxylated α-Al₂O₃(0001), with 15.3 bridging OH per nm²", "note": "Its own record lists a doubt.", "r²SCAN+rVV10": -0.19, "HSE06-D3(BJ)": -0.3, "rev-vdW-DF2": -0.14, "RPBE": 0.78}, {"member": "α-cristobalite SiO₂(101) with 4.9 single silanols per nm²", "r²SCAN+rVV10": -0.5, "HSE06-D3(BJ)": -0.6, "rev-vdW-DF2": -0.46, "RPBE": -0.03}, {"member": "β-Si₃N₄(0001) with 6.0 NH₂ and 6.0 NH per nm²", "note": "Its own record lists a doubt.", "r²SCAN+rVV10": 0.06, "CCSD(T) on a cluster": -0.15, "HSE06-D3(BJ)": -0.09, "rev-vdW-DF2": 0.07, "RPBE": 0.72, "ωB97M-V on a cluster": -0.1}], "agreement": {"margin": 0.03, "all methods but CCSD(T) on a cluster and RPBE and ωB97M-V on a cluster": {"on_each_member's_sign": {"agree": 5, "disagree": 1}, "on_each_pair's_order": {"agree": 15, "disagree": 0}}, "all methods": {"on_each_member's_sign": {"agree": 1, "disagree": 3, "too_close_to_tell": 2}, "on_each_pair's_order": {"agree": 11, "disagree": 3, "too_close_to_tell": 1}}, "HSE06-D3(BJ) against r²SCAN+rVV10": {"on_each_member's_sign": {"agree": 5, "disagree": 1}, "on_each_pair's_order": {"agree": 15, "disagree": 0}, "mean_difference": -0.132, "mean_absolute_difference_as_percent_of_the_mean_size": 27.1, "mean_absolute_difference_in_changes_between_members_as_percent_of_their_mean_size": 10.4}, "rev-vdW-DF2 against r²SCAN+rVV10": {"on_each_member's_sign": {"agree": 6, "disagree": 0}, "on_each_pair's_order": {"agree": 15, "disagree": 0}, "mean_difference": 0.025, "mean_absolute_difference_as_percent_of_the_mean_size": 14.0, "mean_absolute_difference_in_changes_between_members_as_percent_of_their_mean_size": 15.1}, "RPBE against r²SCAN+rVV10": {"on_each_member's_sign": {"agree": 2, "disagree": 2, "too_close_to_tell": 2}, "on_each_pair's_order": {"agree": 11, "disagree": 3, "too_close_to_tell": 1}, "mean_difference": 0.675, "mean_absolute_difference_as_percent_of_the_mean_size": 138.7, "mean_absolute_difference_in_changes_between_members_as_percent_of_their_mean_size": 46.3}, "CCSD(T) on a cluster against r²SCAN+rVV10": {"on_each_member's_sign": {"agree": 1, "disagree": 1}, "on_each_pair's_order": {"agree": 1, "disagree": 0}, "mean_difference": -0.17, "mean_absolute_difference_as_percent_of_the_mean_size": 44.2, "mean_absolute_difference_in_changes_between_members_as_percent_of_their_mean_size": 12.3}, "ωB97M-V on a cluster against r²SCAN+rVV10": {"on_each_member's_sign": {"agree": 1, "disagree": 1}, "on_each_pair's_order": {"agree": 1, "disagree": 0}, "mean_difference": -0.115, "mean_absolute_difference_as_percent_of_the_mean_size": 29.9, "mean_absolute_difference_in_changes_between_members_as_percent_of_their_mean_size": 13.8}}}]}